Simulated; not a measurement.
{"formula": "Y2Au4ZnAl3", "space_group": "P-4m2", "property": "electric field gradients and quadrupole couplings", "method": {"name": "r²SCAN", "program": "dft", "known_error": "These runs use's own PAW data, which differ from the ground state's."}, "notes": ["The gradients are for atoms at rest. Vzz is the tensor's principal value of largest size. A coupling is the size of eQVzz/h, for the isotope's tabulated quadrupole moment Q (Stone, IAEA, INDC(NDS)-0833, 2021). A site's number counts its element's sites in the structure's order.", "Spin–orbit coupling is left out, which can move the gradients at and beside Au. In our tests it moved some heavy elements' by next to nothing, and Bi's in Bi₂Se₃ by over half.", "At Y, Zn, Al1 and Al2, a coarser mesh of k-points may change the gradient by up to a quarter, or by 0.04 × 10²¹ V/m² where it is small."], "values": {"sites": {"Y": {"Vzz_1e21_V_per_m2": 3.33, "asymmetry": 0.04}, "Au1": {"Vzz_1e21_V_per_m2": -9.62, "asymmetry": 0.0, "Vzz_axis": "along c", "isotope": "197Au", "quadrupole_coupling_size_MHz": 127, "highest_NQR_line_MHz": 63.6}, "Au2": {"Vzz_1e21_V_per_m2": -9.27, "asymmetry": 0.0, "Vzz_axis": "along c", "isotope": "197Au", "quadrupole_coupling_size_MHz": 123, "highest_NQR_line_MHz": 61.3}, "Au3": {"Vzz_1e21_V_per_m2": -8.33, "asymmetry": 0.75, "Vzz_axis": "at right angles to c", "isotope": "197Au", "quadrupole_coupling_size_MHz": 110, "highest_NQR_line_MHz": 60.0}, "Zn": {"Vzz_1e21_V_per_m2": -0.06, "asymmetry": 0.0, "isotope": "67Zn", "quadrupole_coupling_size_MHz": 0.171, "highest_NQR_line_MHz": 0.051}, "Al1": {"Vzz_1e21_V_per_m2": -0.27, "asymmetry": 0.0, "isotope": "27Al", "quadrupole_coupling_size_MHz": 0.944, "highest_NQR_line_MHz": 0.283}, "Al2": {"Vzz_1e21_V_per_m2": -0.34, "asymmetry": 0.45, "isotope": "27Al", "quadrupole_coupling_size_MHz": 1.21, "highest_NQR_line_MHz": 0.349}}}, "structure": {"cell": {"a": 4.313, "c": 10.455}, "sites": [["Y", "2g", 0, 0.5, 0.2532], ["Au", "1a", 0, 0, 0], ["Au", "1b", 0.5, 0.5, 0], ["Au", "2g", 0, 0.5, 0.6352], ["Zn", "1c", 0.5, 0.5, 0.5], ["Al", "1d", 0, 0, 0.5], ["Al", "2g", 0, 0.5, 0.8685]], "relaxed_in": "r²SCAN", "starting_structure": "a calculated one from the Alexandria database"}, "ground_state": {"method": "r²SCAN", "program": "dft", "energy_above_hull_meV_per_atom": 19, "magnetic_order": "none"}, "notes_on_the_results": {"notes": ["By Löwdin's projections in the DFT code, Au1's d orbitals hold 9.60 electrons, and dxy + dx²−y² − (dxz + dyz)/2 − dz² is +0.01, with z along the axis of Vzz; Au2's d orbitals hold 9.60 electrons, and dxy + dx²−y² − (dxz + dyz)/2 − dz² is +0.02, with z along the axis of Vzz; Au3's d orbitals hold 9.59 electrons, and dxy + dx²−y² − (dxz + dyz)/2 − dz² is +0.02, with z along the axis of Vzz. These counts move charge from anions to cations, so they compare only between sites with like neighbours, and to about 0.03 electron. A positive imbalance makes Vzz more positive, but uneven p orbitals, which aren't counted, often outweigh it.", "The gradient at Au1, Au2 and Au3 is less sure than the known error says. Those of linear gold(I) were 11 to 38% too small, and those of square-planar gold(III) up to 1.9 mm/s off, most of all where the measured one is near zero."]}, "run_times": {"this_property": ["r²SCAN single point with electric field gradients (10 atoms, 2,000 k-points): 2.4 min on 4 vCPUs (Intel Xeon).", "r²SCAN single point with electric field gradients on a coarser k-mesh as a check (10 atoms, 968 k-points): 95 s on 4 vCPUs (Intel Xeon).", "r²SCAN single point (10 atoms, 432 k-points): 33 s on 4 vCPUs (AMD EPYC).", "Together these used 18 vCPU-minutes."]}}